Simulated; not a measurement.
{"formula": "La6In5Sn", "space_group": "Cmmm", "property": "Mössbauer parameters", "of": {"nucleus": "119Sn"}, "method": {"name": "r²SCAN", "program": "dft", "known_error": "In our tests its isomer shifts missed 27 measured ones by 0.12 mm/s on average, and its splittings were typically a quarter off, and too large for tin(II)."}, "notes": ["The parameters are for atoms at rest. Velocities are for the γ ray of 23.87 keV. The splitting has the sign of eQVzz, for the excited level's tabulated quadrupole moment Q of −132 mb (Stone, IAEA, INDC(NDS)-0833, 2021).", "The isomer shift is against CaSnO₃ or SnO₂, from the density at the nucleus by a straight line that is fitted to the measured shifts of 27 sites. How well it ranks similar crystals hasn't been tested.", "Spin–orbit coupling is left out, which can move the gradients at and beside In and Sn. In our tests it moved some heavy elements' by next to nothing, and Bi's in Bi₂Se₃ by over half."], "structure": {"cell": {"a": 5.588, "b": 16.812, "c": 7.905}, "sites": [["La", "4k", 0, 0, 0.2545], ["La", "8n", 0, 0.3356, 0.2488], ["In", "2b", 0.5, 0, 0], ["In", "4i", 0, 0.1671, 0], ["In", "4j", 0, 0.1725, 0.5], ["Sn", "2c", 0.5, 0, 0.5]], "relaxed_in": "r²SCAN", "starting_structure": "a calculated one from the Alexandria database"}, "values": {"sites": {"Sn": {"isomer_shift_mm_per_s": 2.06, "quadrupole_splitting_mm_per_s": -0.2, "Vzz_1e21_V_per_m2": 2.4, "asymmetry": 0.29, "Vzz_axis": "along c"}}}, "ground_state": {"method": "r²SCAN", "program": "dft", "energy_above_hull_meV_per_atom": 49, "magnetic_order": "none"}, "notes_on_the_results": {"notes": ["By Löwdin's projections, Sn's valence shell holds 1.40 s and 2.85 p electrons, of which the p orbital along the axis of Vzz holds 0.93 electrons, and the two across it 0.96 each on average. These counts move charge from anions to cations, so they compare only between sites with like neighbours, and to about 0.03 electron. In our tests an imbalance of under 0.2 electron followed the gradient poorly. In a few test crystals an s electron was worth about +3.6 mm/s of shift, and a p electron −0.4."]}, "run_times": {"this_property": ["r²SCAN single point with electric field gradients, 2 runs (12 atoms): 12 s (300 k-points) and 21 s (540 k-points) on 16 vCPUs (AMD EPYC).", "r²SCAN single point (12 atoms, 300 k-points): 20 s on 16 vCPUs (AMD EPYC).", "Together these used 14 vCPU-minutes."]}}